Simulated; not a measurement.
{"formula": "Y3CuGe3", "space_group": "C2/m", "property": "optical response and colour of a metal", "method": {"name": "r²SCAN", "program": "dft", "known_error": "In our tests on 21 metals, its reflectance near 633 nm missed the measured one by 4 percentage points in the median, but by 19 to 28 in copper, TiN and AuAl₂, and in an earlier test by 38 in VN."}, "notes": ["The spectrum is that of independent particles, without local fields or spin–orbit coupling. The free electrons' damping isn't calculated, but taken as 0.1 eV. The transitions between bands are smeared by 0.1 eV, and their lifetimes, which would smooth peaks and dips, are left out.", "A reflectance is a flat surface's at normal incidence, and the colour is that of its mirror reflection in daylight. They and ε are means over polarisations. The film is free-standing and has that mean ε, and the sunlight is AM1.5G. The sphere is far smaller than the wavelength, and a value for a range is a mean over photon energy.", "The lowest plasmon is taken as the first energy at which ε₁ rises through zero with an ε₂ under 2, or under 5 if that zero is sharp. The strongest peak of energy loss can lie far higher. Over 8 eV ε₁ often grazes zero, so the plasmon can be many eV wide, and another zero could have counted. Its energy hasn't been tested against measurement."], "values": {"unscreened_plasma_energy_of_free_electrons_eV": 1.95, "least_unscreened_plasma_energy_over_polarisations_eV": 1.68, "polarisation_of_plasmon_and_onset": "in the direction in which the crystal conducts best", "lowest_plasmon_eV": 15.08, "interband_onset_eV": null, "reflectance_percent": {"450 nm": 45, "550 nm": 47, "633 nm": 47, "650 nm": 47}, "permittivity_at_633_nm": {"ε1": 6.9, "ε2": 18}, "interband_ε2": {"0.5 eV": 70, "0.75 eV": 44, "1 eV": 23, "1.25 eV": 16, "1.5 eV": 12, "2 eV": 17, "3 eV": 13, "5 eV": 9.1}, "colour_CIELAB": {"L*": 74, "a*": -1, "b*": 1, "C*": 2}, "sunlight_absorbed_by_an_opaque_piece_percent": 50, "daylight_through_a_10_nm_film_percent": 26, "width_of_hyperbolic_range_eV": 0.0, "absorption_of_a_small_sphere_in_water_um2_per_um3": {"400 to 700 nm": 13, "700 to 1350 nm": 6.7}, "mean_interband_ε2_from_800_to_2500_nm": 30}, "structure": {"cell": {"a": 10.613, "b": 4.249, "c": 13.874, "beta": 110.41}, "sites": [["Y", "4i", 0.0334, 0, 0.3821], ["Y", "4i", 0.1, 0, 0.9227], ["Y", "4i", 0.2444, 0, 0.226], ["Cu", "4i", 0.2582, 0, 0.6031], ["Ge", "4i", 0.3626, 0, 0.4542], ["Ge", "4i", 0.3759, 0, 0.9233], ["Ge", "4i", 0.4642, 0, 0.7655]], "relaxed_in": "r²SCAN", "starting_structure": "a calculated one from the Alexandria database"}, "ground_state": {"method": "r²SCAN", "program": "dft", "energy_above_hull_meV_per_atom": 32, "magnetic_order": "none"}, "notes_on_the_results": {"notes": ["The free electrons' plasma energy is 1.95 eV (2.4 at 13° from c, 1.8 at 33° from a and 1.7 along b). The plasmon is given for light polarised in the direction in which the crystal conducts best. That polarisation's ε₁ first rises through zero at 0.26 eV, but with an ε₂ of 124 that is too damped to count as a plasmon. The lowest zero that is sharp, or has little loss, is the plasmon at 15.08 eV.", "Up to 8 eV, the mean ε₂ of the transitions between bands has a local peak of 18 at 2.0 eV. For light polarised in the direction in which the crystal conducts best, the ε₂ of the transitions between bands is already over 1 at 0.3 eV, the lowest energy that is looked at, so no onset is given. A clear window, in which it stays under 1 just above the plasmon, is looked for only where the plasmon lies under 5 eV.", "At 633 nm, by axis, ε is 4.0 + 22i at 33° from a, 6.6 + 18i at 13° from c and 10 + 13i along b. Depending on the polarisation, the reflectance runs from 42 to 53%, a contrast of 11 points.", "Between 0.5 and 5 eV, a small sphere of it in water absorbs with its most prominent peak at 1.44 eV, where its cross-section for each volume is 9.1 μm² per μm³ and ε is −1.5 + 12i for the polarisation that absorbs most. By 5 eV that cross-section has risen further, to 55. The sphere's plasmon needs ε₁ near −3.5 and a small ε₂.", "From 0.3 eV, the lowest energy that is looked at, to 1.48 eV, ε₁ is negative for one polarisation and positive for another, and that is the widest of several such stretches. But to count as hyperbolic it has to be larger in size than ε₂ in both, and no such range is 0.05 eV wide. Within that stretch it comes nearest at 0.96 eV, where ε is −26 + 32i nearly perpendicular to the ab plane and 7.6 + 21i along b."]}, "run_times": {"this_property": ["r²SCAN single point with independent-particle optics (14 atoms, 240 k-points, 120-point k-mesh for the optics, 209 bands, k·p interpolation between the k-points): 77 s on 16 vCPUs (AMD EPYC)."]}}